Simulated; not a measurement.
{"formula": "MgTeO3", "space_group": "Pnma", "property": "orbital make-up of the electronic states", "method": {"name": "r²SCAN, with Löwdin's projections of the states", "program": "our DFT code", "known_error": "In our tests on 61 crystals, our DFT code and VASP agreed within 0.05 eV on a centre and 1 point on a share nine times in ten, but another choice of orbitals often changes a share by 10 to 60% of itself, and typically moves a centre by 0.1 eV, or by 0.3 for an early metal's d and 0.7 for a metal's p."}, "notes": ["Our DFT code projects the states on free atoms' orbitals, made orthogonal by Löwdin's method, and our own script averages over energy, so counts and shares are approximate.", "A shell's centre is the mean energy of the middle 80% of its filled states, over all its element's atoms, and its marks are the means around their 10% and 90% points. Its count includes its share of the bonds, so a formally empty shell has one too.", "What a shell has below the lowest energy that is counted, as in the 2s bands of N, O and F, is left out, so its count can be short.", "Energies are from the valence-band top, and states are counted down to −12 eV, or −17 for Te 5s. A shell may have gaps between its marks, so its centre is a mean and needn't be a level. Weight in a distant band can pull a mark far out, and the centre too.", "The shares of the highest filled and the lowest empty state are means over any states that are degenerate with them. Those within 0.3 eV can differ, since a flatter band nearby can outweigh that state.", "The rest of the states lies in shells that aren't named, such as most elements' outer s, or in no orbital, as between the atoms. Most metals' empty p shells aren't projected on, so their neighbours' counts and shares take in part of that weight.", "These states are calculated without spin–orbit coupling, which would split Te 5p.", "The remaining notes are on the crystal's structure and ground state.", "The gap in r²SCAN is typically 20 to 30% too narrow, by our tests."], "structure": {"cell": {"a": 5.892, "b": 7.998, "c": 5.805}, "sites": [["Mg", "4a", 0, 0, 0], ["Te", "4c", 0.1266, 0.25, 0.4505], ["O", "4c", 0.4234, 0.25, 0.5778], ["O", "8d", 0.2165, 0.0653, 0.2685]], "relaxed_in": "r²SCAN", "starting_structure": "a calculated one from the Alexandria database"}, "values": {"filled_shells": {"Te 5s": {"electrons_per_atom": 1.3, "centre_eV": -7.95, "lower_mark_eV": -9.4, "upper_mark_eV": -0.7}, "Te 5p": {"electrons_per_atom": 1.9, "centre_eV": -3.94, "lower_mark_eV": -5.4, "upper_mark_eV": -1.2}, "O 2p": {"electrons_per_atom": 5.1, "centre_eV": -2.35, "lower_mark_eV": -5.1, "upper_mark_eV": -0.6}}, "shares_within_0.3_eV_of_the_valence_band_top_percent": {"O 2p": 80, "Te 5s": 10, "Te 5p": 8, "the rest": 3}, "shares_within_0.3_eV_of_the_conduction_band_bottom_percent": {"Te 5p": 62, "O 2p": 25, "the rest": 14}, "shares_of_the_highest_filled_state_percent": {"O 2p": 83, "Te 5s": 9, "Te 5p": 6, "the rest": 2}, "shares_of_the_lowest_empty_state_percent": {"Te 5p": 63, "O 2p": 22, "the rest": 14}}, "ground_state": {"method": "r²SCAN", "program": "our DFT code", "energy_above_hull_meV_per_atom": 64, "magnetic_order": "none"}, "run_times": {"this_property": ["Our DFT code, r²SCAN single point with density of states (20 atoms, 100 k-points, 700-point k-mesh for the density of states): 25 s on 16 vCPUs (AMD EPYC)."]}}